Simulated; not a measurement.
{"formula": "TiW", "space_group": "Pbcm", "property": "Bader charges", "method": {"name": "r²SCAN, with Bader's analysis of the density", "program": "our DFT code", "known_error": "In our tests on over 100 crystals, our DFT code's and VASP's mean charges of an element differed by 0.01 e in the median, and by about 0.3 e at most, in perchlorates, where our DFT code's match a calculation with all the electrons."}, "notes": ["Sites are numbered by element in the order of the structure's list, and are given only where an element's atoms differ by 0.05 e or more.", "A Bader charge is not an oxidation state: in a salt it's usually smaller, and in an alloy it also counts how the atoms share the space.", "Our own script averages the atoms' charges, and gives any maximum of the density on a bond between two like atoms of a non-metal or metalloid to those atoms.", "Electrons between the atoms, as in an electride, count as an atom's unless the density has a maximum there.", "The values leave out spin–orbit coupling."], "values": {"mean_charges_e": {"Ti": 0.87, "W": -0.87}, "charges_of_unlike_sites_e": {"Ti1": 1.0, "Ti2": 0.97, "Ti3": 0.63, "W1": -1.27, "W2": -0.53, "W3": -0.8}, "mean_basin_volumes_Å3": {"Ti": 12.1, "W": 20.3}}, "structure": {"cell": {"a": 6.36, "b": 13.491, "c": 4.525}, "sites": [["Ti", "4d", 0.1105, 0.166, 0.25], ["Ti", "4d", 0.3586, 0.6663, 0.25], ["Ti", "4d", 0.378, 0.3345, 0.25], ["W", "4d", 0.1257, 0.8392, 0.25], ["W", "4d", 0.1237, 0.4954, 0.25], ["W", "4d", 0.3733, 0.9996, 0.25]], "relaxed_in": "r²SCAN", "starting_structure": "a calculated one from the Open Quantum Materials Database"}, "ground_state": {"method": "r²SCAN", "program": "our DFT code", "energy_above_hull_meV_per_atom": 73, "magnetic_order": "none"}, "notes_on_the_results": {"notes": ["The remaining notes are on the crystal's structure and ground state.", "Another structure of this formula, one from OQMD in space group Cmmm, lies 27 meV per atom below the crystal."]}, "run_times": {"this_property": ["Our DFT code, r²SCAN single point with Bader charges (24 atoms, 240 k-points): 92 s on 16 vCPUs (Intel Xeon)."]}}